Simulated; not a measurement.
{"formula": "Sr2NiSn6", "space_group": "Amm2", "property": "electric field gradients and quadrupole couplings", "method": {"name": "r²SCAN", "program": "our DFT code", "known_error": "In our tests on 74 crystals, 83 quadrupole couplings of various elements lay typically 10% from the measured ones, and within 25% four times in five, though small ones can be far off."}, "notes": ["The gradients are for atoms at rest. Vzz is the tensor's principal value of largest size. A coupling is the size of eQVzz/h, for the isotope's tabulated quadrupole moment Q (Stone, IAEA, INDC(NDS)-0833, 2021). A site's number counts its element's sites in the structure's order.", "Spin–orbit coupling is left out, which can move the gradients at and beside Sn. In our tests it moved some heavy elements' by next to nothing, and Bi's in Bi₂Se₃ by over half.", "The gradient at Ni is less sure than the known error says. In our repeats of gradients over 0.3 × 10²¹ V/m² that passed our other checks, our DFT code's and VASP's sizes differed by over a quarter at 17 of 48 sites of Ni and 12 of 44 of Ir, against 4% of all others.", "The remaining notes are on the crystal's structure and ground state.", "r²SCAN puts grey tin, the reference for Sn, about 0.1 eV per atom too far below white tin, the metal (against the real difference in Mehl et al., arXiv:2010.07168). So a metal's formation energy can be about 0.1 eV too high for each Sn atom, as our fit to measured intermetallics also finds, with a wide scatter. That changes its energy above the hull only where elemental Sn is a competing phase."], "caution": "Some of these results are doubtful; see the notes after them.", "values": {"sites": {"Sr1": {"Vzz_1e21_V_per_m2": 1.8, "asymmetry": 0.98, "isotope": "87Sr", "quadrupole_coupling_size_MHz": 13.3, "highest_NQR_line_MHz": 2.03}, "Sr2": {"Vzz_1e21_V_per_m2": 1.45, "asymmetry": 0.95, "isotope": "87Sr", "quadrupole_coupling_size_MHz": 10.7, "highest_NQR_line_MHz": 1.65}, "Ni": {"Vzz_1e21_V_per_m2": -3.64, "asymmetry": 0.33, "Vzz_axis": "along c (towards a neighbouring Sn)", "isotope": "61Ni", "quadrupole_coupling_size_MHz": 14.3, "highest_NQR_line_MHz": 7.26}, "Sn1": {"Vzz_1e21_V_per_m2": 16.6, "asymmetry": 0.24}, "Sn2": {"Vzz_1e21_V_per_m2": -14.5, "asymmetry": 0.26}, "Sn3": {"Vzz_1e21_V_per_m2": 17.2, "asymmetry": 0.19}, "Sn4": {"Vzz_1e21_V_per_m2": -13.8, "asymmetry": 0.48}, "Sn5": {"Vzz_1e21_V_per_m2": -5.09, "asymmetry": 0.63}, "Sn6": {"Vzz_1e21_V_per_m2": 7.25, "asymmetry": 0.52}}}, "structure": {"cell": {"a": 4.532, "b": 4.472, "c": 24.915}, "sites": [["Sr", "2a", 0, 0, 0], ["Sr", "2a", 0, 0, 0.3332], ["Ni", "2b", 0.5, 0, 0.5572], ["Sn", "2a", 0, 0, 0.6072], ["Sn", "2a", 0, 0, 0.7229], ["Sn", "2b", 0.5, 0, 0.1077], ["Sn", "2b", 0.5, 0, 0.2236], ["Sn", "2b", 0.5, 0, 0.4553], ["Sn", "2b", 0.5, 0, 0.8842]], "relaxed_in": "r²SCAN", "starting_structure": "a calculated one from the Alexandria database"}, "ground_state": {"method": "r²SCAN", "program": "our DFT code", "energy_above_hull_meV_per_atom": 46, "magnetic_order": "none"}, "notes_on_the_results": {"notes": ["By Löwdin's projections, Ni's d orbitals hold 8.96 electrons, and dxy + dx²−y² − (dxz + dyz)/2 − dz² is −0.09, with z along the axis of Vzz. These counts move charge from anions to cations, so they compare only between sites with like neighbours, and to about 0.03 electron. A positive imbalance makes Vzz more positive, but uneven p orbitals, which aren't counted, often outweigh it.", "At Sr1, Sr2, Sn1, Sn2, Sn3, Sn4, Sn5 and Sn6, a coarser mesh of k-points may change the gradient by up to a quarter, or by 0.04 × 10²¹ V/m² where it is small.", "Where the asymmetry is near 1, Vzz's sign and axis say little."]}, "run_times": {"this_property": ["Our DFT code, r²SCAN single point with electric field gradients, 2 runs (9 atoms): 38 s (800 k-points) and 63 s (1,600 k-points) on 16 vCPUs (Intel Xeon).", "Our DFT code, r²SCAN single point (9 atoms, 432 k-points): 1.7 min on 4 vCPUs (Intel Xeon).", "Together these used 34 vCPU-minutes."]}}